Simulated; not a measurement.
{"series": "Core levels after adsorption of Hhfac on amorphous SiO₂", "what_changes": "how the surface is ended", "about": "These values are gathered from the members' own records, and the series may have further members that aren't given here. A pair of members is compared in the methods that have both. The methods disagree on it if two put it in opposite orders, each by more than any stated margin, and it's otherwise too close to tell if one is within that margin. Signs are counted likewise. A percentage is null where the mean size is within the margin. Agreement between methods doesn't show that they're right.", "quantities": [{"quantity": "F 1s binding energy from the clean face's vacuum level, in eV", "methods_and_checks": ["Plane-wave PAW DFT in VASP 6.6.1, as the difference of total energies with and without a core hole, corrected on a surface for the hole's periodic images. Each functional takes the same structure, which r²SCAN+rVV10 in our DFT code relaxed, mostly from a learned potential's proposal. Each element's binding energies are tied to one measured line, so the functionals' agreement on their size shows little, and it's their changes between members that test them. The runs have a frozen core, and on our test molecules r²SCAN's 2p shifts of Al, Si, P and S were on average 6 to 7% larger than all-electron PySCF's, by up to 0.6 eV, and some metals' were off by as large a share or more. A small shift whose initial- and final-state parts nearly cancel can be off by a larger one. A member with unlike atoms of an element gives the sort that its note names. Unless the quantity names an element, that atom can be of another element from one member to the next, as the one that binds comes first. Outside metals each face has its own zero, its vacuum level, so a change of binding energy between faces includes that of their potentials, and spectra wouldn't show it as it stands. Members can differ in their site and coverage, and their own records have the known errors."], "members": [{"member": "amorphous SiO₂ with 4.1 Si–CH₃ per nm²", "note": "1s of F in Hhfac (which has no bond to the surface), bonded to C; its sort is unchecked against measurements", "r²SCAN": 693.35, "HSE06": 693.42, "PBEsol": 693.27}, {"member": "amorphous SiO₂ with 4.1 OH per nm²", "note": "1s of F in Hhfac (which has no bond to the surface), bonded to C; its sort is unchecked against measurements", "r²SCAN": 693.95, "HSE06": 693.98, "PBEsol": 693.88}], "agreement": {"margin": 0.1, "all methods": {"on_each_member's_sign": {"agree": 2, "disagree": 0}, "on_each_pair's_order": {"agree": 1, "disagree": 0}}, "HSE06 against r²SCAN": {"on_each_member's_sign": {"agree": 2, "disagree": 0}, "on_each_pair's_order": {"agree": 1, "disagree": 0}, "mean_difference": 0.05, "mean_absolute_difference_as_percent_of_the_mean_size": 0.0, "mean_absolute_difference_in_changes_between_members_as_percent_of_their_mean_size": 6.7}, "PBEsol against r²SCAN": {"on_each_member's_sign": {"agree": 2, "disagree": 0}, "on_each_pair's_order": {"agree": 1, "disagree": 0}, "mean_difference": -0.075, "mean_absolute_difference_as_percent_of_the_mean_size": 0.0, "mean_absolute_difference_in_changes_between_members_as_percent_of_their_mean_size": 1.7}}}, {"quantity": "shift from free Hhfac's F bonded to C, in eV", "methods_and_checks": ["Plane-wave PAW DFT in VASP 6.6.1, as the difference of total energies with and without a core hole, corrected on a surface for the hole's periodic images. Each functional takes the same structure, which r²SCAN+rVV10 in our DFT code relaxed, mostly from a learned potential's proposal. Each element's binding energies are tied to one measured line, so the functionals' agreement on their size shows little, and it's their changes between members that test them. The runs have a frozen core, and on our test molecules r²SCAN's 2p shifts of Al, Si, P and S were on average 6 to 7% larger than all-electron PySCF's, by up to 0.6 eV, and some metals' were off by as large a share or more. A small shift whose initial- and final-state parts nearly cancel can be off by a larger one. A member with unlike atoms of an element gives the sort that its note names. Unless the quantity names an element, that atom can be of another element from one member to the next, as the one that binds comes first. Outside metals each face has its own zero, its vacuum level, so a change of binding energy between faces includes that of their potentials, and spectra wouldn't show it as it stands. Members can differ in their site and coverage, and their own records have the known errors."], "members": [{"member": "amorphous SiO₂ with 4.1 Si–CH₃ per nm²", "note": "1s of F in Hhfac (which has no bond to the surface), bonded to C; counted from free Hhfac's F bonded to C (the mean of 6 such atoms, at 694.49 eV in r²SCAN, which lie from 694.41 to 694.63); its sort is unchecked against measurements", "r²SCAN": -1.14, "HSE06": -1.11, "PBEsol": -1.18}, {"member": "amorphous SiO₂ with 4.1 OH per nm²", "note": "1s of F in Hhfac (which has no bond to the surface), bonded to C; counted from free Hhfac's F bonded to C (the mean of 6 such atoms, at 694.49 eV in r²SCAN, which lie from 694.41 to 694.63); its sort is unchecked against measurements", "r²SCAN": -0.53, "HSE06": -0.56, "PBEsol": -0.56}], "agreement": {"margin": 0.1, "all methods": {"on_each_member's_sign": {"agree": 2, "disagree": 0}, "on_each_pair's_order": {"agree": 1, "disagree": 0}}, "HSE06 against r²SCAN": {"on_each_member's_sign": {"agree": 2, "disagree": 0}, "on_each_pair's_order": {"agree": 1, "disagree": 0}, "mean_difference": 0.0, "mean_absolute_difference_as_percent_of_the_mean_size": 3.6, "mean_absolute_difference_in_changes_between_members_as_percent_of_their_mean_size": 9.8}, "PBEsol against r²SCAN": {"on_each_member's_sign": {"agree": 2, "disagree": 0}, "on_each_pair's_order": {"agree": 1, "disagree": 0}, "mean_difference": -0.035, "mean_absolute_difference_as_percent_of_the_mean_size": 4.2, "mean_absolute_difference_in_changes_between_members_as_percent_of_their_mean_size": 1.6}}}, {"quantity": "O 1s binding energy from the clean face's vacuum level, in eV", "methods_and_checks": ["Plane-wave PAW DFT in VASP 6.6.1, as the difference of total energies with and without a core hole, corrected on a surface for the hole's periodic images. Each functional takes the same structure, which r²SCAN+rVV10 in our DFT code relaxed, mostly from a learned potential's proposal. Each element's binding energies are tied to one measured line, so the functionals' agreement on their size shows little, and it's their changes between members that test them. The runs have a frozen core, and on our test molecules r²SCAN's 2p shifts of Al, Si, P and S were on average 6 to 7% larger than all-electron PySCF's, by up to 0.6 eV, and some metals' were off by as large a share or more. A small shift whose initial- and final-state parts nearly cancel can be off by a larger one. A member with unlike atoms of an element gives the sort that its note names. Unless the quantity names an element, that atom can be of another element from one member to the next, as the one that binds comes first. Outside metals each face has its own zero, its vacuum level, so a change of binding energy between faces includes that of their potentials, and spectra wouldn't show it as it stands. Members can differ in their site and coverage, and their own records have the known errors."], "members": [{"member": "amorphous SiO₂ with 4.1 Si–CH₃ per nm²", "note": "1s of O in Hhfac (which has no bond to the surface), bonded to H and C; its sort is unchecked against measurements", "r²SCAN": 539.14, "HSE06": 539.1, "PBEsol": 539.03}, {"member": "amorphous SiO₂ with 4.1 OH per nm²", "note": "1s of O in Hhfac (which has no bond to the surface), bonded to C; its sort is unchecked against measurements", "r²SCAN": 538.45, "HSE06": 538.44, "PBEsol": 538.47}]}, {"quantity": "shift from free Hhfac's O bonded to H and C, in eV", "methods_and_checks": ["Plane-wave PAW DFT in VASP 6.6.1, as the difference of total energies with and without a core hole, corrected on a surface for the hole's periodic images. Each functional takes the same structure, which r²SCAN+rVV10 in our DFT code relaxed, mostly from a learned potential's proposal. Each element's binding energies are tied to one measured line, so the functionals' agreement on their size shows little, and it's their changes between members that test them. The runs have a frozen core, and on our test molecules r²SCAN's 2p shifts of Al, Si, P and S were on average 6 to 7% larger than all-electron PySCF's, by up to 0.6 eV, and some metals' were off by as large a share or more. A small shift whose initial- and final-state parts nearly cancel can be off by a larger one. A member with unlike atoms of an element gives the sort that its note names. Unless the quantity names an element, that atom can be of another element from one member to the next, as the one that binds comes first. Outside metals each face has its own zero, its vacuum level, so a change of binding energy between faces includes that of their potentials, and spectra wouldn't show it as it stands. Members can differ in their site and coverage, and their own records have the known errors."], "members": [{"member": "amorphous SiO₂ with 4.1 Si–CH₃ per nm²", "note": "1s of O in Hhfac (which has no bond to the surface), bonded to H and C; counted from free Hhfac's O bonded to H and C; its sort is unchecked against measurements", "r²SCAN": -1.3, "HSE06": -1.31, "PBEsol": -1.37}, {"member": "amorphous SiO₂ with 4.1 OH per nm²", "note": "1s of O in Hhfac (which has no bond to the surface), bonded to H and C; counted from free Hhfac's O bonded to H and C; its sort is unchecked against measurements", "r²SCAN": -0.45, "HSE06": -0.45, "PBEsol": -0.49}], "agreement": {"margin": 0.1, "all methods": {"on_each_member's_sign": {"agree": 2, "disagree": 0}, "on_each_pair's_order": {"agree": 1, "disagree": 0}}, "HSE06 against r²SCAN": {"on_each_member's_sign": {"agree": 2, "disagree": 0}, "on_each_pair's_order": {"agree": 1, "disagree": 0}, "mean_difference": -0.005, "mean_absolute_difference_as_percent_of_the_mean_size": 0.6, "mean_absolute_difference_in_changes_between_members_as_percent_of_their_mean_size": 1.2}, "PBEsol against r²SCAN": {"on_each_member's_sign": {"agree": 2, "disagree": 0}, "on_each_pair's_order": {"agree": 1, "disagree": 0}, "mean_difference": -0.055, "mean_absolute_difference_as_percent_of_the_mean_size": 6.3, "mean_absolute_difference_in_changes_between_members_as_percent_of_their_mean_size": 3.5}}}, {"quantity": "C 1s binding energy from the clean face's vacuum level, in eV", "methods_and_checks": ["Plane-wave PAW DFT in VASP 6.6.1, as the difference of total energies with and without a core hole, corrected on a surface for the hole's periodic images. Each functional takes the same structure, which r²SCAN+rVV10 in our DFT code relaxed, mostly from a learned potential's proposal. Each element's binding energies are tied to one measured line, so the functionals' agreement on their size shows little, and it's their changes between members that test them. The runs have a frozen core, and on our test molecules r²SCAN's 2p shifts of Al, Si, P and S were on average 6 to 7% larger than all-electron PySCF's, by up to 0.6 eV, and some metals' were off by as large a share or more. A small shift whose initial- and final-state parts nearly cancel can be off by a larger one. A member with unlike atoms of an element gives the sort that its note names. Unless the quantity names an element, that atom can be of another element from one member to the next, as the one that binds comes first. Outside metals each face has its own zero, its vacuum level, so a change of binding energy between faces includes that of their potentials, and spectra wouldn't show it as it stands. Members can differ in their site and coverage, and their own records have the known errors."], "members": [{"member": "amorphous SiO₂ with 4.1 Si–CH₃ per nm²", "note": "1s of C in Hhfac (which has no bond to the surface), bonded to O and 2 C; its sort is unchecked against measurements", "r²SCAN": 293.09, "HSE06": 293.36, "PBEsol": 292.93}, {"member": "amorphous SiO₂ with 4.1 OH per nm²", "note": "1s of C in Hhfac (which has no bond to the surface), bonded to 3 F and C; its sort is unchecked against measurements", "r²SCAN": 298.4, "HSE06": 298.64, "PBEsol": 298.15}]}, {"quantity": "shift from free Hhfac's C bonded to O and 2 C, in eV", "methods_and_checks": ["Plane-wave PAW DFT in VASP 6.6.1, as the difference of total energies with and without a core hole, corrected on a surface for the hole's periodic images. Each functional takes the same structure, which r²SCAN+rVV10 in our DFT code relaxed, mostly from a learned potential's proposal. Each element's binding energies are tied to one measured line, so the functionals' agreement on their size shows little, and it's their changes between members that test them. The runs have a frozen core, and on our test molecules r²SCAN's 2p shifts of Al, Si, P and S were on average 6 to 7% larger than all-electron PySCF's, by up to 0.6 eV, and some metals' were off by as large a share or more. A small shift whose initial- and final-state parts nearly cancel can be off by a larger one. A member with unlike atoms of an element gives the sort that its note names. Unless the quantity names an element, that atom can be of another element from one member to the next, as the one that binds comes first. Outside metals each face has its own zero, its vacuum level, so a change of binding energy between faces includes that of their potentials, and spectra wouldn't show it as it stands. Members can differ in their site and coverage, and their own records have the known errors."], "members": [{"member": "amorphous SiO₂ with 4.1 Si–CH₃ per nm²", "note": "1s of C in Hhfac (which has no bond to the surface), bonded to O and 2 C; counted from free Hhfac's C bonded to O and 2 C (the one at 294.47 eV in r²SCAN, 1.23, 1.43 and 1.54 Å from its heavy neighbours); its sort is unchecked against measurements. Of its like atoms that share a line, only the one with the hole gives the shift. They differ in the gas, so a step to another member can include a change of atom.", "r²SCAN": -1.38, "HSE06": -1.37, "PBEsol": -1.43}, {"member": "amorphous SiO₂ with 4.1 OH per nm²", "note": "1s of C in Hhfac (which has no bond to the surface), bonded to O and 2 C; counted from free Hhfac's C bonded to O and 2 C (the one at 294.33 eV in r²SCAN, 1.31, 1.36 and 1.52 Å from its heavy neighbours); its sort is unchecked against measurements. Of its like atoms that share a line, only the one with the hole gives the shift. They differ in the gas, so a step to another member can include a change of atom.", "r²SCAN": -0.6, "HSE06": -0.6, "PBEsol": -0.63}], "agreement": {"margin": 0.1, "all methods": {"on_each_member's_sign": {"agree": 2, "disagree": 0}, "on_each_pair's_order": {"agree": 1, "disagree": 0}}, "HSE06 against r²SCAN": {"on_each_member's_sign": {"agree": 2, "disagree": 0}, "on_each_pair's_order": {"agree": 1, "disagree": 0}, "mean_difference": 0.005, "mean_absolute_difference_as_percent_of_the_mean_size": 0.5, "mean_absolute_difference_in_changes_between_members_as_percent_of_their_mean_size": 1.3}, "PBEsol against r²SCAN": {"on_each_member's_sign": {"agree": 2, "disagree": 0}, "on_each_pair's_order": {"agree": 1, "disagree": 0}, "mean_difference": -0.04, "mean_absolute_difference_as_percent_of_the_mean_size": 4.0, "mean_absolute_difference_in_changes_between_members_as_percent_of_their_mean_size": 2.6}}}, {"quantity": "shift from free Hhfac's O bonded to C, in eV", "methods_and_checks": ["Plane-wave PAW DFT in VASP 6.6.1, as the difference of total energies with and without a core hole, corrected on a surface for the hole's periodic images. Each functional takes the same structure, which r²SCAN+rVV10 in our DFT code relaxed, mostly from a learned potential's proposal. Each element's binding energies are tied to one measured line, so the functionals' agreement on their size shows little, and it's their changes between members that test them. The runs have a frozen core, and on our test molecules r²SCAN's 2p shifts of Al, Si, P and S were on average 6 to 7% larger than all-electron PySCF's, by up to 0.6 eV, and some metals' were off by as large a share or more. A small shift whose initial- and final-state parts nearly cancel can be off by a larger one. A member with unlike atoms of an element gives the sort that its note names. Unless the quantity names an element, that atom can be of another element from one member to the next, as the one that binds comes first. Outside metals each face has its own zero, its vacuum level, so a change of binding energy between faces includes that of their potentials, and spectra wouldn't show it as it stands. Members can differ in their site and coverage, and their own records have the known errors."], "members": [{"member": "amorphous SiO₂ with 4.1 Si–CH₃ per nm²", "note": "1s of O in Hhfac (which has no bond to the surface), bonded to C; counted from free Hhfac's O bonded to C; its sort is unchecked against measurements", "r²SCAN": -1.49, "HSE06": -1.51, "PBEsol": -1.55}, {"member": "amorphous SiO₂ with 4.1 OH per nm²", "note": "1s of O in Hhfac (which has no bond to the surface), bonded to C; counted from free Hhfac's O bonded to C; its sort is unchecked against measurements", "r²SCAN": -0.45, "HSE06": -0.47, "PBEsol": -0.47}], "agreement": {"margin": 0.1, "all methods": {"on_each_member's_sign": {"agree": 2, "disagree": 0}, "on_each_pair's_order": {"agree": 1, "disagree": 0}}, "HSE06 against r²SCAN": {"on_each_member's_sign": {"agree": 2, "disagree": 0}, "on_each_pair's_order": {"agree": 1, "disagree": 0}, "mean_difference": -0.02, "mean_absolute_difference_as_percent_of_the_mean_size": 2.1, "mean_absolute_difference_in_changes_between_members_as_percent_of_their_mean_size": 0.0}, "PBEsol against r²SCAN": {"on_each_member's_sign": {"agree": 2, "disagree": 0}, "on_each_pair's_order": {"agree": 1, "disagree": 0}, "mean_difference": -0.04, "mean_absolute_difference_as_percent_of_the_mean_size": 4.1, "mean_absolute_difference_in_changes_between_members_as_percent_of_their_mean_size": 3.8}}}, {"quantity": "shift from free Hhfac's C bonded to 3 F and C, in eV", "methods_and_checks": ["Plane-wave PAW DFT in VASP 6.6.1, as the difference of total energies with and without a core hole, corrected on a surface for the hole's periodic images. Each functional takes the same structure, which r²SCAN+rVV10 in our DFT code relaxed, mostly from a learned potential's proposal. Each element's binding energies are tied to one measured line, so the functionals' agreement on their size shows little, and it's their changes between members that test them. The runs have a frozen core, and on our test molecules r²SCAN's 2p shifts of Al, Si, P and S were on average 6 to 7% larger than all-electron PySCF's, by up to 0.6 eV, and some metals' were off by as large a share or more. A small shift whose initial- and final-state parts nearly cancel can be off by a larger one. A member with unlike atoms of an element gives the sort that its note names. Unless the quantity names an element, that atom can be of another element from one member to the next, as the one that binds comes first. Outside metals each face has its own zero, its vacuum level, so a change of binding energy between faces includes that of their potentials, and spectra wouldn't show it as it stands. Members can differ in their site and coverage, and their own records have the known errors."], "members": [{"member": "amorphous SiO₂ with 4.1 Si–CH₃ per nm²", "note": "1s of C in Hhfac (which has no bond to the surface), bonded to 3 F and C; counted from free Hhfac's C bonded to 3 F and C (the one at 298.76 eV in r²SCAN, 1.32, 1.34, 1.35 and 1.54 Å from its heavy neighbours); its sort is unchecked against measurements. Of its like atoms that share a line, only the one with the hole gives the shift. They differ in the gas, so a step to another member can include a change of atom.", "r²SCAN": -1.17, "HSE06": -1.17, "PBEsol": -1.22}, {"member": "amorphous SiO₂ with 4.1 OH per nm²", "note": "1s of C in Hhfac (which has no bond to the surface), bonded to 3 F and C; counted from free Hhfac's C bonded to 3 F and C (the one at 299.11 eV in r²SCAN, 1.34, 1.34, 1.34 and 1.52 Å from its heavy neighbours); its sort is unchecked against measurements. Of its like atoms that share a line, only the one with the hole gives the shift. They differ in the gas, so a step to another member can include a change of atom.", "r²SCAN": -0.71, "HSE06": -0.72, "PBEsol": -0.74}], "agreement": {"margin": 0.1, "all methods": {"on_each_member's_sign": {"agree": 2, "disagree": 0}, "on_each_pair's_order": {"agree": 1, "disagree": 0}}, "HSE06 against r²SCAN": {"on_each_member's_sign": {"agree": 2, "disagree": 0}, "on_each_pair's_order": {"agree": 1, "disagree": 0}, "mean_difference": -0.005, "mean_absolute_difference_as_percent_of_the_mean_size": 0.5, "mean_absolute_difference_in_changes_between_members_as_percent_of_their_mean_size": 2.2}, "PBEsol against r²SCAN": {"on_each_member's_sign": {"agree": 2, "disagree": 0}, "on_each_pair's_order": {"agree": 1, "disagree": 0}, "mean_difference": -0.04, "mean_absolute_difference_as_percent_of_the_mean_size": 4.3, "mean_absolute_difference_in_changes_between_members_as_percent_of_their_mean_size": 4.3}}}, {"quantity": "shift from free Hhfac's C bonded to H and 2 C, in eV", "methods_and_checks": ["Plane-wave PAW DFT in VASP 6.6.1, as the difference of total energies with and without a core hole, corrected on a surface for the hole's periodic images. Each functional takes the same structure, which r²SCAN+rVV10 in our DFT code relaxed, mostly from a learned potential's proposal. Each element's binding energies are tied to one measured line, so the functionals' agreement on their size shows little, and it's their changes between members that test them. The runs have a frozen core, and on our test molecules r²SCAN's 2p shifts of Al, Si, P and S were on average 6 to 7% larger than all-electron PySCF's, by up to 0.6 eV, and some metals' were off by as large a share or more. A small shift whose initial- and final-state parts nearly cancel can be off by a larger one. A member with unlike atoms of an element gives the sort that its note names. Unless the quantity names an element, that atom can be of another element from one member to the next, as the one that binds comes first. Outside metals each face has its own zero, its vacuum level, so a change of binding energy between faces includes that of their potentials, and spectra wouldn't show it as it stands. Members can differ in their site and coverage, and their own records have the known errors."], "members": [{"member": "amorphous SiO₂ with 4.1 Si–CH₃ per nm²", "note": "1s of C in Hhfac (which has no bond to the surface), bonded to H and 2 C; counted from free Hhfac's C bonded to H and 2 C; its sort is unchecked against measurements", "r²SCAN": -1.29, "HSE06": -1.3, "PBEsol": -1.35}, {"member": "amorphous SiO₂ with 4.1 OH per nm²", "note": "1s of C in Hhfac (which has no bond to the surface), bonded to H and 2 C; counted from free Hhfac's C bonded to H and 2 C; its sort is unchecked against measurements", "r²SCAN": -0.67, "HSE06": -0.69, "PBEsol": -0.69}], "agreement": {"margin": 0.1, "all methods": {"on_each_member's_sign": {"agree": 2, "disagree": 0}, "on_each_pair's_order": {"agree": 1, "disagree": 0}}, "HSE06 against r²SCAN": {"on_each_member's_sign": {"agree": 2, "disagree": 0}, "on_each_pair's_order": {"agree": 1, "disagree": 0}, "mean_difference": -0.015, "mean_absolute_difference_as_percent_of_the_mean_size": 1.5, "mean_absolute_difference_in_changes_between_members_as_percent_of_their_mean_size": 1.6}, "PBEsol against r²SCAN": {"on_each_member's_sign": {"agree": 2, "disagree": 0}, "on_each_pair's_order": {"agree": 1, "disagree": 0}, "mean_difference": -0.04, "mean_absolute_difference_as_percent_of_the_mean_size": 4.1, "mean_absolute_difference_in_changes_between_members_as_percent_of_their_mean_size": 6.5}}}]}